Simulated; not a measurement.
{"formula": "C38H22Br2N2O6Zn", "space_group": "P-1", "property": "band gap", "method": {"name": "HSE06, without phonons or spin–orbit coupling, but for the values that name the coupling", "program": "dft", "known_error": ""}, "notes": ["Coordinates of k are in the reciprocal axes of the conventional cell."], "structure": {"cell": {"a": 7.86, "b": 9.475, "c": 11.017, "alpha": 106.05, "beta": 103.69, "gamma": 98.89}, "sites": [["N", "2i", 0.274, 0.1148, 0.0276], ["H", "2i", 0.0218, 0.3426, 0.388], ["H", "2i", 0.1044, 0.5968, 0.0556], ["H", "2i", 0.1969, 0.3756, 0.1084], ["H", "2i", 0.2044, 0.1599, 0.8521], ["H", "2i", 0.2313, 0.7116, 0.9376], ["H", "2i", 0.3066, 0.148, 0.6607], ["H", "2i", 0.3096, 0.8138, 0.7667], ["H", "2i", 0.3551, 0.4021, 0.3384], ["H", "2i", 0.3726, 0.0797, 0.2057], ["H", "2i", 0.4077, 0.6471, 0.5183], ["H", "2i", 0.4839, 0.7186, 0.1302], ["Zn", "1a", 0, 0, 0], ["C", "2i", 0.0706, 0.1259, 0.2965], ["C", "2i", 0.0778, 0.2511, 0.4082], ["C", "2i", 0.1395, 0.8697, 0.2201], ["C", "2i", 0.1432, 0.0026, 0.3239], ["C", "2i", 0.1628, 0.2578, 0.5339], ["C", "2i", 0.17, 0.6049, 0.1561], ["C", "2i", 0.199, 0.7419, 0.2558], ["C", "2i", 0.2255, 0.0158, 0.4575], ["C", "2i", 0.2377, 0.1415, 0.5613], ["C", "2i", 0.2239, 0.4828, 0.1858], ["C", "2i", 0.2837, 0.7551, 0.3867], ["C", "2i", 0.311, 0.8977, 0.493], ["C", "2i", 0.3157, 0.1703, 0.9362], ["C", "2i", 0.312, 0.4976, 0.316], ["C", "2i", 0.3418, 0.6332, 0.4161], ["C", "2i", 0.3706, 0.7567, 0.9464], ["C", "2i", 0.4084, 0.1243, 0.1324], ["C", "2i", 0.4128, 0.814, 0.8515], ["C", "2i", 0.4902, 0.2371, 0.9461], ["O", "2i", 0.0034, 0.1333, 0.1819], ["O", "2i", 0.0869, 0.8529, 0.0992], ["O", "2i", 0.4009, 0.9186, 0.6066], ["Br", "2i", 0.1939, 0.4349, 0.6783]], "relaxed_in": "r²SCAN+rVV10", "starting_structure": "a measured one from the Crystallography Open Database"}, "values": {"band_gap_eV": 2.25, "gap_type": "indirect, but nearly direct", "valence_top_at": "zone-boundary point k = (0.5, 0, 0)", "conduction_bottom_at": "zone-boundary point k = (0, 0, 0.5)", "least_direct_gap_eV": 2.27, "least_direct_gap_at": "zone-boundary point k = (0, 0, 0.5)", "band_gap_with_spin_orbit_eV": 2.25}, "ground_state": {"method": "r²SCAN+rVV10", "program": "dft", "energy_above_hull_meV_per_atom": 263, "band_gap_eV": 1.61, "magnetic_order": "none"}, "notes_on_the_results": {"notes": ["Spin–orbit coupling doesn't change the gap in r²SCAN on this structure, and so is taken not to change HSE06's.", "The remaining notes are on the crystal's structure and ground state.", "Its volume ends 6% smaller than in the measured structure from which it began. The calculation leaves out thermal and zero-point expansion."]}, "run_times": {"this_property": ["HSE06 single point with band energies (71 atoms, 12 k-points, bands at 5 k-points): 68 s on 32 vCPUs (Intel Xeon).", "r²SCAN single point, 2 runs (71 atoms): 9 s (12 k-points) and 34 s (60 k-points) on 16 vCPUs.", "r²SCAN single point with band energies, 3 runs (71 atoms, 12 k-points): from 27 s (bands at 15 k-points) to 91 s (bands at 66 k-points) on 16 vCPUs (Intel Xeon), summing to 2.5 min.", "r²SCAN+SOC single point with band energies (71 atoms, 12 k-points, with a search for the band edges over many further k-points): 96 s on 16 vCPUs (Intel Xeon).", "Together these used 1.9 vCPU-hours.", "Of these, the runs added for a study of the band edges with spin–orbit coupling (methods run: r²SCAN, r²SCAN+SOC) used 78 vCPU-minutes.", "A calculation may also rest on runs that weren't added for it."]}}